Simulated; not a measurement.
{"formula": "Sr2SnSe3", "space_group": "C2/c", "property": "Mössbauer parameters", "of": {"nucleus": "119Sn"}, "method": {"name": "r²SCAN+rVV10", "program": "dft", "known_error": "In our tests its isomer shifts missed 27 measured ones by 0.12 mm/s on average, and its splittings were typically a quarter off, and too large for tin(II)."}, "notes": ["The parameters are for atoms at rest. Velocities are for the γ ray of 23.87 keV. The splitting has the sign of eQVzz, for the excited level's tabulated quadrupole moment Q of −132 mb (Stone, IAEA, INDC(NDS)-0833, 2021).", "The isomer shift is against CaSnO₃ or SnO₂, from the density at the nucleus by a straight line that is fitted to the measured shifts of 27 sites. How well it ranks similar crystals hasn't been tested.", "Spin–orbit coupling is left out, which can move the gradients at and beside Sn. In our tests it moved some heavy elements' by next to nothing, and Bi's in Bi₂Se₃ by over half.", "The remaining notes are on the crystal's structure and ground state.", "The gap in r²SCAN+rVV10 is typically 20 to 30% too narrow, by our tests."], "structure": {"cell": {"a": 13.845, "b": 6.197, "c": 8.737, "beta": 108.4}, "sites": [["Sr", "8f", 0.1663, 0.0006, 0.0831], ["Sn", "4e", 0, 0.4882, 0.25], ["Se", "4e", 0, 0.0375, 0.25], ["Se", "8f", 0.1646, 0.4996, 0.5824]], "relaxed_in": "r²SCAN+rVV10", "starting_structure": "a calculated one from the Alexandria database"}, "values": {"sites": {"Sn": {"isomer_shift_mm_per_s": 3.82, "quadrupole_splitting_mm_per_s": 0.79, "Vzz_1e21_V_per_m2": -9.52, "asymmetry": 0.05, "Vzz_axis": "along b (towards a neighbouring Se)"}}}, "ground_state": {"method": "r²SCAN+rVV10", "program": "dft", "energy_above_hull_meV_per_atom": 34, "magnetic_order": "none"}, "notes_on_the_results": {"notes": ["By Löwdin's projections, Sn's valence shell holds 1.87 s and 1.64 p electrons, of which the p orbital along the axis of Vzz holds 0.59 electrons, and the two across it 0.52 each on average. These counts move charge from anions to cations, so they compare only between sites with like neighbours, and to about 0.03 electron. In our tests an imbalance of under 0.2 electron followed the gradient poorly. In a few test crystals an s electron was worth about +3.6 mm/s of shift, and a p electron −0.4."]}, "run_times": {"this_property": ["r²SCAN+rVV10 single point with electric field gradients (12 atoms, 120 k-points): 12 s on 16 vCPUs (AMD EPYC).", "r²SCAN+rVV10 single point (12 atoms, 120 k-points): 14 s on 16 vCPUs (AMD EPYC).", "Together these used 6.9 vCPU-minutes."]}}